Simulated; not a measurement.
{"formula": "MgNi2In2", "space_group": "P2_1/m", "property": "relaxed structure and formation energy", "method": {"name": "r²SCAN", "program": "dft", "known_error": "On alloys and other crystals with few anions or none in our tests, it missed measured formation enthalpies by 0.05 eV per atom and volumes by 1.5% on average. Its competing phases and elements may have used any of our builds. Put on one zero, their energies agreed within 0.13 meV per atom in nine of ten, but about one magnetic run in fifty ended in another state."}, "notes": ["A learned potential took the relaxation's first steps, and DFT finished it. No distortion of lower symmetry was looked for, except any that an order of spins or orbitals brings, so the crystal may be unstable against one.", "The hull is built from a list of measured and predicted phases of these elements, in the same method. Most of those were relaxed by a learned potential and then loosely by DFT, which in a few left the potential's cell as it was.", "In our tests the cohesive energies of 22 transition metals missed by 0.4 eV per atom on average, and a compound carries its elements' errors in proportion.", "The states at the Fermi level are averaged over about 0.1 eV.", "A label such as Ni1 counts that element's sites, in the structure's order.", "The formation energy is relative to hcp Mg, ferromagnetic fcc Ni and tetragonal In."], "structure": {"cell": {"a": 5.173, "b": 4.299, "c": 8.101, "beta": 107.59}, "sites": [["Mg", "2e", 0.0578, 0.25, 0.2543], ["Ni", "2e", 0.8105, 0.25, 0.9085], ["Ni", "2e", 0.9018, 0.25, 0.5558], ["In", "2e", 0.3096, 0.25, 0.9457], ["In", "2e", 0.4241, 0.25, 0.6121]], "relaxed_in": "r²SCAN", "before_relaxation": {"source": "a calculated one from the Alexandria database", "space_group": "P2_1/m", "cell": {"a": 5.248, "b": 4.349, "c": 8.153, "beta": 107.53}, "sites": [["Mg", "2e", 0.0543, 0.25, 0.254], ["Ni", "2e", 0.8108, 0.25, 0.907], ["Ni", "2e", 0.9009, 0.25, 0.5565], ["In", "2e", 0.3099, 0.25, 0.9472], ["In", "2e", 0.4225, 0.25, 0.6116]]}}, "values": {"formation_energy_eV_per_atom": -0.163, "energy_above_hull_meV_per_atom": 57, "cohesive_energy_eV_per_atom": 3.33, "band_gap_eV": 0.0, "states_at_fermi_level_per_eV_per_atom": 0.55, "unenhanced_sommerfeld_coefficient_mJ_per_K2_per_mol_of_atoms": 1.31, "density_g_per_cm3": 7.18, "volume_Å3_per_atom": 17.17, "magnetic_order": "none", "dimensions_of_bonding": 3, "is_polar": false, "nearest_neighbours_Å": {"Ni–In": 2.51, "Mg–Ni": 2.61}, "neighbours": {"Mg": "6 Ni (2 at 2.61, 3 at 2.71 and 1 at 2.79 Å) and 6 In at 2.94 to 3.35 Å", "Ni1": "5 In (1 at 2.51, 3 at 2.62 and 1 at 2.70 Å), 3 Mg at 2.71 Å and 3 Ni (2 at 2.98 and 1 at 3.03 Å)", "Ni2": "5 In (4 at 2.60 to 2.82 and 1 at 3.22 Å), 3 Mg (2 at 2.61 and 1 at 2.79 Å) and 3 Ni (2 at 2.65 and 1 at 3.03 Å)", "In1": "5 Ni (4 at 2.51 to 2.70 and 1 at 3.22 Å), 3 In (2 at 2.87 and 1 at 2.94 Å) and 3 Mg (2 at 3.00 and 1 at 3.15 Å)", "In2": "5 Ni at 2.60 to 2.82 Å, 3 In (1 at 2.94 and 2 at 3.07 Å) and 3 Mg (1 at 2.94 and 2 at 3.35 Å)"}, "lowest_mixture_of_other_formulas": [{"formula": "MgNiIn", "space_group": "Fddd", "share_of_atoms": 0.6, "formation_energy_eV_per_atom": -0.218, "structure_is_from": "Alexandria"}, {"formula": "NiIn", "space_group": "P6/mmm", "share_of_atoms": 0.4, "formation_energy_eV_per_atom": -0.222, "structure_is_from": "the Materials Project"}], "energy_above_that_mixture_meV_per_atom": 57}, "notes_on_the_results": {"notes": ["Another structure of this formula, one built by analogy with a form of MgPd₂In₂, in space group P-3m1, lies 52 meV per atom below the crystal. That structure has a formation energy of −0.215 eV per atom and 17.0 Å³ per atom, and is listed with 5 atoms in its primitive cell. On its own mesh of k-points, that structure's gap is zero in r²SCAN.", "No lower state came from starting with parallel or opposed spins."]}, "run_times": {"relaxation_and_ground_state": ["The learned potential PET-OMat, first guess at the structure, which DFT may not use (10 atoms): 8 s on 4 vCPUs (AMD EPYC).", "r²SCAN single point, 5 runs (10 atoms): from 13 s (210 k-points, light settings) to 18 s (192 k-points, light settings) on 4 vCPUs (Intel Xeon), summing to 75 s.", "r²SCAN single point, 9 runs: from 8 s (10 atoms, 210 k-points, spin-polarised, light settings) to 39 s (20 atoms, 90 k-points, spin-polarised, light settings) on 16 vCPUs, summing to 3.0 min.", "r²SCAN relaxation, 2 runs (10 atoms): 16 s (252 k-points, 5 steps) and 19 s (480 k-points, 4 steps) on 16 vCPUs (Intel Xeon).", "r²SCAN single point with band energies (10 atoms, 270 k-points, bands at 360 k-points): 16 s on 16 vCPUs (Intel Xeon).", "Together these used 67 vCPU-minutes."]}}